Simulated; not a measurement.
{"formula": "Sc7Sn3N2", "space_group": "I4/mmm", "property": "optical response and colour of a metal", "method": {"name": "r²SCAN", "program": "dft", "known_error": "In our tests on 21 metals, its reflectance near 633 nm missed the measured one by 4 percentage points in the median, but by 19 to 28 in copper, TiN and AuAl₂, and in an earlier test by 38 in VN."}, "notes": ["The spectrum is that of independent particles, without local fields or spin–orbit coupling. The free electrons' damping isn't calculated, but taken as 0.1 eV. The transitions between bands are smeared by 0.1 eV, and their lifetimes, which would smooth peaks and dips, are left out.", "A reflectance is a flat surface's at normal incidence, and the colour is that of its mirror reflection in daylight. They and ε are means over polarisations. The film is free-standing and has that mean ε, and the sunlight is AM1.5G. The sphere is far smaller than the wavelength, and a value for a range is a mean over photon energy. The dip is the lowest clear local minimum from 390 to 750 nm, and its place is only rough.", "The lowest plasmon is taken as the first energy at which ε₁ rises through zero with an ε₂ under 2, or under 5 if that zero is sharp. The strongest peak of energy loss can lie far higher. Over 8 eV ε₁ often grazes zero, so the plasmon can be many eV wide, and another zero could have counted. Its energy hasn't been tested against measurement."], "values": {"unscreened_plasma_energy_of_free_electrons_eV": 2.33, "least_unscreened_plasma_energy_over_polarisations_eV": 1.47, "polarisation_of_plasmon_and_onset": "across c", "lowest_plasmon_eV": 14.76, "interband_onset_eV": null, "reflectance_percent": {"450 nm": 40, "550 nm": 43, "633 nm": 46, "650 nm": 46}, "permittivity_at_633_nm": {"ε1": 5.5, "ε2": 17}, "dip_in_reflectance": {"wavelength_nm": 430, "reflectance_percent": 37}, "interband_ε2": {"0.5 eV": 42, "0.75 eV": 18, "1 eV": 20, "1.25 eV": 21, "1.5 eV": 15, "2 eV": 16, "3 eV": 11, "5 eV": 8.8}, "colour_CIELAB": {"L*": 72, "a*": 1, "b*": 4, "C*": 4}, "sunlight_absorbed_by_an_opaque_piece_percent": 53, "daylight_through_a_10_nm_film_percent": 31, "width_of_hyperbolic_range_eV": 0.0, "absorption_of_a_small_sphere_in_water_um2_per_um3": {"400 to 700 nm": 16, "700 to 1350 nm": 6.4}, "mean_interband_ε2_from_800_to_2500_nm": 22}, "structure": {"cell": {"a": 4.408, "c": 23.795}, "sites": [["Sc", "2a", 0, 0, 0], ["Sc", "4e", 0, 0, 0.1893], ["Sc", "8g", 0, 0.5, 0.0936], ["Sn", "2b", 0, 0, 0.5], ["Sn", "4e", 0, 0, 0.3161], ["N", "4e", 0, 0, 0.0945]], "relaxed_in": "r²SCAN", "starting_structure": "a calculated one from the Alexandria database"}, "ground_state": {"method": "r²SCAN", "program": "dft", "energy_above_hull_meV_per_atom": 15, "magnetic_order": "none"}, "notes_on_the_results": {"notes": ["The free electrons' plasma energy is 2.33 eV (2.7 across c and 1.5 along c). The plasmon is given for light polarised across c, where the crystal conducts best. That polarisation's ε₁ first rises through zero at 0.54 eV, but with an ε₂ of 29 that is too damped to count as a plasmon. The lowest zero that is sharp, or has little loss, is the plasmon at 14.76 eV.", "For light polarised across c, the ε₂ of the transitions between bands is already over 1 at 0.3 eV, the lowest energy that is looked at, so no onset is given. A clear window, in which it stays under 1 just above the plasmon, is looked for only where the plasmon lies under 5 eV.", "At 633 nm, depending on the polarisation, it reflects 48% across c and 44% along c, a contrast of 4 points.", "The absorption of a small sphere of it in water has no strong, clear peak between 0.5 and 5 eV, but rises to 56 μm² per μm³ by 5 eV. The sphere's plasmon needs ε₁ near −3.5 and a small ε₂.", "From 4.61 eV to 5.66 eV, ε₁ is negative for one polarisation and positive for another, and that is the widest of several such stretches. But to count as hyperbolic it has to be larger in size than ε₂ in both, and no such range is 0.05 eV wide. Within that stretch it comes nearest at 4.96 eV, where ε is −2.0 + 8.3i across c and 2.6 + 10i along c."]}, "run_times": {"this_property": ["r²SCAN single point with independent-particle optics (12 atoms, 256 k-points, 128-point k-mesh for the optics, 170 bands, k·p interpolation between the k-points): 1.9 min on 4 vCPUs (AMD EPYC)."]}}